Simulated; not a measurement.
{"formula": "K2TbYSe4", "space_group": "P2/m", "property": "effective masses", "method": {"name": "r²SCAN+rVV10 without spin–orbit coupling or phonons, as the bare bands' conductivity masses, averaged over each edge's carriers at 300 K", "program": "Our DFT code and BoltzTraP2 26.3.1", "known_error": "We have no test with 4f electrons in the core, and in our tests against HSE06 with spin–orbit coupling, r²SCAN's mean masses were 8% off for the electrons of 12 semiconductors and 13% off for the holes of nine, which were mostly too light."}, "notes": ["A carrier's mass is the harmonic mean over directions.", "The distance to the next band is the least at one k-point, among the states within 0.1 eV of the edge.", "Real 4f levels, which are left out, can lie within the gap, and then take the place of a band edge.", "Coordinates of k are in the reciprocal axes of the conventional cell.", "The remaining notes are on the crystal's structure and ground state.", "Tb is calculated as trivalent, with its 4f electrons held in the core, so their moment and levels are left out. Its PAW file is pslibrary's, regenerated with an added f projector that was set by agreement with VASP.", "The gap in r²SCAN+rVV10 is usually too narrow, but the 4f levels that are left out, above all Pr's and Tb's, can really lie inside a wide gap, and make the real one narrower still."], "values": {"electron_mass_mₑ": 0.54, "electron_masses_by_direction_mₑ": {"along b": 0.47, "at 2° from a": 0.48, "at 2° from the normal to the ab plane": 0.73}, "electron_density_of_states_mass_mₑ": 1.3, "effective_density_of_conduction_states_at_300_K_per_cm3": 3.8e+19, "conduction_bottom_at": "zone-boundary point k = (0.5, 0.5, −0.5)", "distance_to_the_next_conduction_band_eV": 0.0, "hole_mass_mₑ": 0.71, "hole_masses_by_direction_mₑ": {"along b": 0.51, "along a": 0.52, "normal to the ab plane": 2.9}, "hole_density_of_states_mass_mₑ": 1.3, "effective_density_of_valence_states_at_300_K_per_cm3": 3.9e+19, "valence_top_at": "Γ", "distance_to_the_next_valence_band_eV": 0.0}, "structure": {"cell": {"a": 7.244, "b": 4.18, "c": 7.932, "beta": 107.73}, "sites": [["K", "1a", 0, 0, 0], ["K", "1e", 0.5, 0.5, 0], ["Tb", "1f", 0, 0.5, 0.5], ["Y", "1g", 0.5, 0, 0.5], ["Se", "2m", 0.2367, 0, 0.7084], ["Se", "2n", 0.2643, 0.5, 0.2918]], "relaxed_in": "r²SCAN+rVV10", "starting_structure": "a calculated one from the Alexandria database"}, "ground_state": {"method": "r²SCAN+rVV10", "program": "our DFT code", "energy_above_hull_meV_per_atom": 0, "magnetic_order_without_4f_moments": "none"}, "notes_on_the_results": {"notes": ["The conduction band comes within 0.02 eV of its bottom at Γ too.", "Two bands meet at the conduction bottom, to within 5 meV.", "Two bands meet at the valence top, to within 5 meV."]}, "run_times": {"this_property": ["Our DFT code, r²SCAN+rVV10 single point with band energies, 5 runs (8 atoms, 48 k-points): from 7 s (bands at 286 k-points) to 14 s (bands at 320 k-points) on 16 vCPUs, summing to 51 s.", "BoltzTraP2, band interpolation and Boltzmann transport (8 atoms, 5 bands, 579 irreducible k-points): 5 s on 4 vCPUs (Intel Xeon).", "Together these used 14 vCPU-minutes."]}}